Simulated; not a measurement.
{"formula": "KCl", "space_group": "Fm-3m", "property": "large polarons", "method": {"name": "r²SCAN+rVV10, by Fröhlich's model and Feynman's solution of it, from the band masses, the Born charges and the vibrations at Γ, with the response to a field in r²SCAN", "program": "dft", "known_error": "In our tests on six simple semiconductors and halides, the electrons' coupling lay within 20% of the value that follows from measurements in five (listed by Devreese, arXiv:cond-mat/0004497) and was half of it in CuCl (whose measured phonon we took from memory), and holes, edges of d or f bands and compounds of Pb, Bi or Po weren't tested."}, "notes": ["Masses are in electron masses, at the polar phonons' energy from each band edge, and α is the Fröhlich coupling. The model leaves out short-range forces, which can trap a carrier whatever its α.", "The remaining notes are on the crystal's structure and ground state.", "The gap of a halide in r²SCAN+rVV10 is typically 25 to 35% too narrow, by our tests."], "caution": "Some of these results are doubtful; see the notes after them.", "values": {"electron_frohlich_coupling": 3.24, "electron_polaron_binding_meV": 92, "electron_polaron_mass_m_e": 0.88, "hole_frohlich_coupling": 7.88, "hole_polaron_binding_meV": null, "hole_polaron_mass_m_e": null, "mean_longitudinal_polar_phonon_meV": 27}, "structure": {"cell": {"a": 6.235}, "sites": [["K", "4a", 0, 0, 0], ["Cl", "4b", 0.5, 0.5, 0.5]], "relaxed_in": "r²SCAN+rVV10", "starting_structure": "a measured one from the Crystallography Open Database"}, "ground_state": {"method": "r²SCAN+rVV10", "program": "dft", "energy_above_hull_meV_per_atom": 0, "magnetic_order": "none"}, "notes_on_the_results": {"notes": ["ε∞ is 2.28 and ε₀ is 4.50, and 1/ε∞ − 1/ε₀, as a mean over directions, is 0.217. The longitudinal polar modes that screen most lie at about 27 meV.", "Electrons, at Γ: the conductivity mass is 0.44, and α uses ⟨√m⟩² = 0.44. Summed over the polar modes, α is 3.24, and with a mean phonon of 27 meV the length √(ħ/2mω) is 17.9 Å. The polaron is bound by 91.6 meV, and its mass is 0.88.", "Holes, at Γ: the conductivity mass is 3.2, and α uses ⟨√m⟩² = 2.6, over 3 bands. Summed over the polar modes, α is 7.88, and with a mean phonon of 27 meV the length √(ħ/2mω) is 7.3 Å. The polaron is bound by 256 meV, and its mass is 98. The bands' mixing, which is left out, would make the polaron heavier. By direction and band, the masses run from about 0.72 to 5.2 or more, so one mass stands for them only roughly. The polaron's binding and mass count as no value, since so strongly coupled a carrier may well trap itself and hop, which a large polaron's model doesn't describe.", "The remaining notes are on the crystal's structure and ground state.", "Learned potentials relaxed some other structures of this formula and put them higher, and DFT didn't calculate them, so one may still be lower."]}, "run_times": {"this_property": ["r²SCAN+rVV10 finite-difference Γ-point phonons with their ground state (2 atoms, 5×5×5 k-mesh): 14 s on 4 vCPUs (Intel Xeon).", "r²SCAN DFPT permittivity and Born charges with their ground state (2 atoms, 5×5×5 k-mesh, further k-points of its own for the field's response): 7 s on 4 vCPUs (AMD EPYC).", "r²SCAN+rVV10 single point with band energies (2 atoms, 5×5×5 k-mesh, bands at 49 k-points): 4 s on 4 vCPUs (Intel Xeon).", "Together these used 1.7 vCPU-minutes."]}}